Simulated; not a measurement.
{"formula": "ScCo6Ga5", "space_group": "Cmmm", "property": "a calculation that gave no result", "of": {"calculation": "magnetocrystalline anisotropy", "settings": {"functional": "r2SCAN", "self-consistent": false}}, "method": {"name": "magnetocrystalline anisotropy, for the crystal as relaxed in r²SCAN", "program": "dft"}, "notes": ["The remaining notes are on the crystal's structure and ground state.", "r²SCAN puts the magnetic metals Cr, Fe and Co too low in energy beside many of their compounds, so one that has been made can seem unstable, most of all where that element is among its competing phases.", "r²SCAN can give a metal moments that are too large, or that the real one lacks, and can choose the wrong order."], "structure": {"cell": {"a": 4.134, "b": 12.415, "c": 5.695}, "sites": [["Sc", "2a", 0, 0, 0], ["Co", "4l", 0, 0.5, 0.2654], ["Co", "8n", 0, 0.1717, 0.2566], ["Ga", "2d", 0, 0, 0.5], ["Ga", "4i", 0, 0.3363, 0], ["Ga", "4j", 0, 0.3348, 0.5]], "relaxed_in": "r²SCAN", "starting_structure": "a calculated one from the Alexandria database"}, "ground_state": {"method": "r²SCAN", "program": "dft", "energy_above_hull_meV_per_atom": 39, "magnetic_order": "antiferromagnetic"}, "notes_on_the_results": {"notes": ["The anisotropy is not settled, since the spins' response to spin–orbit coupling comes out unstable. An unstable response may be the method's fault, or the calculated collinear order may be no minimum."]}, "run_times": {"this_calculation": ["r²SCAN single point with force-theorem magnetic anisotropy, stopped by an error, 3 runs (12 atoms, 315 k-points, spin-polarised): 87 s to 2.5 min each on 16 vCPUs (AMD EPYC), summing to 5.5 min."]}}